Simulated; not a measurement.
{"material": "Pm-3m CoGa(110) on P4₂/mnm IrO₂(100)", "family": "joints between two conductors", "design": {"substrate": "IrO2", "film": "CoGa", "fit": 1}, "method": "One abrupt interface between two stoichiometric slabs in vacuum, at 0 K, with the film strained to the substrate. Indices are on the axes of each space group's standard setting. Each crystal was relaxed beforehand in r²SCAN+rVV10 in VASP. The learned potential PET-MAD ranked its faces and endings, and with D3 chose the arrangement, and but for magnetic metals and some other magnets set the film's thinning and inner displacements and each slab's far face, which DFT holds as they are. r²SCAN+rVV10 in our DFT code (PAW, 480 eV, dipole correction) relaxed up to 6 Å on each side of the interface, and the same atoms of each slab alone, for up to three pairs of endings. The values are those of the pair with the highest work of separation less the cost of its two cuts, which is the potential's less what the bare slabs gain in DFT.", "check_against_measurements": {"summary": "The works were compared with published values for 30 pairs. The 6 pairs of solid elements, whose values rest on estimated surface energies, were 0.27 J/m² off (root mean square), but the 24 of a metal on a carbide, nitride or boride, mostly measured as liquid drops and then raised by 28% (the median by which the solid metals' calculated surface energies exceed their liquids' measured surface tensions), were 1.3 J/m² too high on average, and their differences hardly beat predicting none (1.15 against 1.26 J/m²). The work functions of 41 faces, nearly all of elements, were 0.31 eV off, and 0.11 eV too low on average. Works between other compounds, and the distance, are unchecked. About a fifth of the library was added after this comparison: most of its magnets, ordered alloys and semimetals, every crystal of over 24 atoms, and those with Pr, Nd or a noble gas.", "properties": {"work of separation": {"bar": "missed, with an error in a change of 1.18 J/m², against a bar of 0.45 and 1.44 for predicting no change", "least_change_taken_as_resolved": "1.45 J/m²"}, "contact potential": {"bar": "missed, with an error in a change of 0.41 eV, against a bar of 0.30 and 0.82 for predicting no change", "least_change_taken_as_resolved": "0.45 eV"}}}, "warnings": ["CoGa is taken to have no magnetic order, and so has no spin here, whether or not r²SCAN would give it a moment.", "Nothing tests how far the two crystals would react in time, or whether this interface could be grown. Other faces, endings or oxygen contents can give very different values."], "substrate": {"formula": "IrO2", "space_group": "P4_2/mnm", "lattice_lengths_A": [4.47, 4.47, 3.159], "face": "(100)", "cells_in_the_ending": 1, "outer_planes_before_relaxing": "O, Ir at 0.9 Å, O at 1.7 Å, O at 2.2 Å", "on_the_relaxed_bare_face": "each element's outermost atom lies at a depth of 0.0 Å for O and 0.9 Å for Ir", "bare_work_function_eV": 6.18}, "film": {"formula": "CoGa", "space_group": "Pm-3m", "lattice_lengths_A": [2.836, 2.836, 2.836], "face": "(110)", "cells_in_the_ending": 1, "outer_planes_before_relaxing": "CoGa, CoGa at 2.0 Å", "on_the_relaxed_bare_face": "each element's outermost atom lies at a depth of 0.0 Å for Ga and 0.4 Å for Co", "note": "The lattice lengths are the unstrained crystal's, and the bare levels the strained film's.", "bare_work_function_eV": 4.95}, "fit": "4 cells of CoGa(110) on 3 of IrO₂(100), with [001] along [01-1], in 42.4 Å² and 102 atoms; the film is strained by −3.5% and −3.5% in the plane and +2.7% along its normal", "values": {"work_of_separation_J_per_m2": 2.43, "shortest_distance_across_A": 1.84, "contact_potential_eV": -1.23}, "standard_errors": {}, "definitions": {"work_of_separation_J_per_m2": "The energy to part the interface into two relaxed slabs, with the film still strained.", "shortest_distance_across_A": "The shortest distance between an atom of the substrate and one of the film.", "contact_potential_eV": "The film's work function less the substrate's, on the bare faces that join."}, "search": ["the learned potential PET-MAD, with D3's dispersion, relaxed 32 placings, and has a work of separation of 2.38 J/m² for this one", "IrO₂ ends, before relaxing and in one cell of its face, in O, Ir at 0.9 Å, O at 1.7 Å, O at 2.2 Å", "CoGa ends, before relaxing and in one cell of its face, in CoGa, CoGa at 2.0 Å"], "other_endings": [], "bonding": "shortest distance across 1.84 Å (Co–O, the film's atom first); contacts within 1.17 times their covalent radii and 0.7 Å of both atoms' shortest: Co–O 4.7 per nm² at 1.84–1.92 Å, Ga–O 4.7 per nm² at 1.88–2.02 Å, Ga–Ir 7.1 per nm² at 2.62–2.65 Å, Co–Ir 4.7 per nm² at 2.83–2.85 Å", "structure": {"cell_A": [[3.159, 4.47, 0.0], [-6.318, 4.47, 0.0], [0.0, 0.0, 38.4]], "symbols": "O Ir O O Ir O O Ir O O Ir O O Ir O O Ir O O Ir O O Ir O O Ir O O Ir O O Ir O O Ir O O Ir O O Ir O O Ir O O Ir O O Ir O O Ir O Co Ga Co Ga Co Ga Co Ga Co Ga Co Ga Co Ga Co Ga Co Ga Co Ga Co Ga Co Ga Co Ga Co Ga Co Ga Co Ga Co Ga Co Ga Co Ga Co Ga Co Ga Co Ga Co Ga Co Ga", "substrate_atoms": 54, "positions_from_the_learned_potential_A": [[-3.16, 6.13, 6.66], [-1.58, 6.67, 7.66], [-3.16, 7.59, 8.51], [-1.58, 5.36, 9.06], [-3.16, 4.48, 9.9], [-4.74, 3.61, 10.77], [-3.16, 5.85, 11.29], [-1.58, 6.71, 12.16], [-3.16, 7.56, 13.01], [-1.58, 5.32, 13.54], [-3.16, 4.46, 14.4], [-4.73, 3.57, 15.22], [-3.16, 5.8, 15.82], [-1.58, 6.72, 16.64], [-3.16, 7.67, 17.36], [-1.59, 5.46, 18.17], [-3.17, 4.5, 18.96], [-4.78, 3.38, 19.59], [-0.0, 1.66, 6.66], [-4.74, 6.67, 7.66], [-0.0, 3.12, 8.51], [-4.74, 5.36, 9.06], [0.0, 0.01, 9.9], [1.58, 3.61, 10.77], [-0.0, 1.38, 11.29], [1.58, 2.24, 12.16], [0.0, 3.09, 13.01], [-4.74, 5.32, 13.54], [-3.16, 8.93, 14.4], [1.58, 3.57, 15.22], [-0.0, 1.33, 15.83], [1.58, 2.24, 16.65], [0.0, 3.19, 17.39], [-4.74, 5.43, 18.15], [3.16, 4.47, 18.91], [1.59, 3.35, 19.47], [-0.0, 6.13, 6.66], [-1.58, 2.2, 7.66], [-3.16, 3.12, 8.51], [1.58, 5.36, 9.06], [0.0, 4.48, 9.9], [-1.58, 3.61, 10.77], [-0.0, 5.85, 11.29], [-1.58, 2.24, 12.16], [-3.16, 3.09, 13.01], [1.58, 5.32, 13.54], [0.0, 4.46, 14.4], [-1.58, 3.58, 15.23], [0.0, 5.8, 15.83], [-1.58, 2.24, 16.66], [-3.16, 3.17, 17.42], [1.59, 5.44, 18.15], [0.02, 4.5, 18.96], [-1.54, 3.43, 19.57], [-2.42, 4.78, 31.37], [-3.21, 7.01, 31.74], [-4.0, 5.89, 29.42], [-1.64, 5.9, 29.45], [-2.43, 4.78, 27.39], [-3.21, 7.01, 27.42], [-4.01, 5.91, 25.37], [-1.64, 5.9, 25.38], [-2.42, 4.78, 23.4], [-3.19, 7.01, 23.26], [-3.89, 5.86, 21.28], [-1.64, 6.02, 20.5], [0.74, 2.54, 31.37], [-0.05, 4.78, 31.74], [-0.85, 3.66, 29.42], [1.52, 3.66, 29.45], [0.73, 2.54, 27.39], [-0.06, 4.78, 27.42], [-0.84, 3.65, 25.37], [1.52, 3.66, 25.34], [0.73, 2.54, 23.29], [-0.09, 4.78, 23.33], [-0.87, 3.64, 21.28], [1.53, 3.65, 21.32], [-0.84, 7.01, 31.37], [-4.79, 4.78, 31.74], [-2.43, 8.13, 29.42], [-3.21, 3.66, 29.45], [-0.85, 7.01, 27.39], [-4.79, 4.78, 27.42], [-2.43, 8.13, 25.37], [-3.22, 3.66, 25.36], [-0.86, 7.02, 23.38], [-4.79, 4.8, 23.32], [-2.38, 8.25, 21.29], [-3.18, 3.65, 21.41], [2.32, 4.78, 31.37], [-1.63, 2.54, 31.74], [0.73, 5.89, 29.42], [-0.06, 1.42, 29.45], [2.31, 4.78, 27.39], [-1.64, 2.54, 27.42], [0.74, 5.89, 25.37], [-0.05, 1.42, 25.35], [2.33, 4.77, 23.31], [-1.63, 2.52, 23.3], [0.56, 5.83, 21.36], [-0.13, 1.45, 21.05]], "relaxed_positions_A": [[-3.16, 6.13, 6.66], [-1.58, 6.67, 7.66], [-3.16, 7.59, 8.51], [-1.58, 5.36, 9.06], [-3.16, 4.48, 9.9], [-4.74, 3.61, 10.77], [-3.16, 5.85, 11.29], [-1.58, 6.71, 12.16], [-3.16, 7.56, 13.01], [-1.58, 5.32, 13.54], [-3.16, 4.47, 14.39], [-4.73, 3.58, 15.21], [-3.15, 5.82, 15.81], [-1.58, 6.72, 16.62], [-3.17, 7.68, 17.34], [-1.59, 5.48, 18.15], [-3.16, 4.5, 18.95], [-4.8, 3.38, 19.59], [-0.0, 1.66, 6.66], [-4.74, 6.67, 7.66], [-0.0, 3.12, 8.51], [-4.74, 5.36, 9.06], [0.0, 0.01, 9.9], [1.58, 3.61, 10.77], [-0.0, 1.38, 11.29], [1.58, 2.24, 12.16], [0.0, 3.09, 13.01], [-4.74, 5.32, 13.54], [-3.16, 8.94, 14.4], [1.58, 3.58, 15.22], [-0.0, 1.34, 15.82], [1.58, 2.24, 16.64], [0.01, 3.21, 17.37], [-4.73, 5.44, 18.13], [3.17, 4.47, 18.87], [1.6, 3.34, 19.45], [-0.0, 6.13, 6.66], [-1.58, 2.2, 7.66], [-3.16, 3.12, 8.51], [1.58, 5.36, 9.06], [0.0, 4.48, 9.9], [-1.58, 3.61, 10.77], [-0.0, 5.85, 11.29], [-1.58, 2.24, 12.16], [-3.16, 3.09, 13.01], [1.58, 5.32, 13.54], [0.0, 4.47, 14.4], [-1.58, 3.59, 15.22], [0.01, 5.82, 15.82], [-1.57, 2.25, 16.65], [-3.16, 3.18, 17.41], [1.59, 5.46, 18.13], [0.02, 4.5, 18.94], [-1.53, 3.41, 19.54], [-2.43, 4.8, 31.41], [-3.22, 7.03, 31.78], [-4.01, 5.91, 29.46], [-1.64, 5.91, 29.49], [-2.43, 4.79, 27.43], [-3.22, 7.03, 27.46], [-4.01, 5.92, 25.39], [-1.64, 5.92, 25.41], [-2.42, 4.81, 23.42], [-3.2, 7.02, 23.26], [-3.92, 5.91, 21.28], [-1.64, 6.04, 20.48], [0.73, 2.56, 31.41], [-0.06, 4.8, 31.78], [-0.85, 3.68, 29.46], [1.52, 3.68, 29.49], [0.73, 2.56, 27.43], [-0.06, 4.79, 27.46], [-0.85, 3.67, 25.4], [1.52, 3.67, 25.36], [0.73, 2.56, 23.3], [-0.09, 4.8, 23.35], [-0.92, 3.67, 21.26], [1.5, 3.69, 21.29], [-0.85, 7.03, 31.41], [-4.8, 4.8, 31.78], [-2.43, 8.15, 29.46], [-3.22, 3.68, 29.49], [-0.85, 7.03, 27.43], [-4.8, 4.79, 27.46], [-2.44, 8.15, 25.39], [-3.22, 3.68, 25.4], [-0.87, 7.04, 23.41], [-4.79, 4.82, 23.33], [-2.4, 8.26, 21.31], [-3.22, 3.69, 21.44], [2.31, 4.8, 31.41], [-1.64, 2.56, 31.78], [0.73, 5.91, 29.46], [-0.06, 1.44, 29.49], [2.31, 4.79, 27.43], [-1.64, 2.56, 27.46], [0.74, 5.91, 25.4], [-0.06, 1.44, 25.37], [2.32, 4.79, 23.32], [-1.64, 2.54, 23.32], [0.55, 5.87, 21.39], [-0.16, 1.47, 21.06]], "largest_force_eV_per_A": 0.018}, "run_times": ["structure search with the learned potential PET-MAD and D3 (102 atoms): 231 s on 16 vCPUs (AMD EPYC).", "r²SCAN+rVV10 relaxation of a slab in our DFT code, 3 runs (48 to 102 atoms): 54 to 209 s each on 16 vCPUs (Intel Xeon).", "r²SCAN+rVV10 single point of a slab in our DFT code, 3 runs (48 to 102 atoms): 45 to 439 s each on 16 vCPUs (Intel Xeon)."]}